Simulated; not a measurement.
{"formula": "BaCa(CO3)2", "space_group": "P2_1/m", "property": "point defect", "of": {"defect": "Tb on Ca's site"}, "method": {"name": "r²SCAN supercell at one k-point, searched from several starting structures in PBEsol, corrected for its size, and set against HSE06's band edges, with the 4f electrons of Tb held in the core, as many as Tb³⁺ has", "program": "VASP 6.6.1, with our DFT code for the band edges and the permittivity, and pydefect 0.10.1 for the correction", "known_error": "This sort of defect wasn't checked systematically, but donors' levels deeper than 0.1 eV were 0.4 eV from measured ones on average, and anion vacancies' 0.6 eV; any level at which the 4f shell of Tb gains or loses an electron is missing, and so is any charge that needs one; formation energies were 0.5 eV off for Schottky and Frenkel pairs, nearly all in halides, and a like calculation of neutral oxygen vacancies was 0.8 eV off."}, "notes": ["Charges from +1 to −3 were calculated, in a supercell of 80 atoms whose images lie 10.3 Å apart. There, at one mean-value k-point, away from Γ, VASP relaxed 17 defect structures with PBEsol, and then, with r²SCAN, the best at each charge that the defect held. A relaxation stops, often at its first step in the second functional, once it is predicted to gain under 4 meV more in the first or 8 meV in the second, and that gain is counted. One that runs out of steps may have up to 50 meV left. The size correction (after Kumagai and Oba) uses a static permittivity of 7.4 to 9.6 by axis.", "The 4f electrons of Tb are held in the core, so any band edge, level or trapping that they would bring is left out.", "The remaining notes are on the crystal's structure and ground state.", "The gap in r²SCAN is typically 20 to 30% too narrow, by our tests."], "values": {"host_band_gap_eV": 6.72, "stable_charges": [1, -1, -2, -3], "transition_levels": [{"charges": "+1/-1", "above_valence_band_eV": 4.94, "below_conduction_band_eV": 1.78}, {"charges": "-1/-2", "above_valence_band_eV": 5.71, "below_conduction_band_eV": 1.01}, {"charges": "-2/-3", "above_valence_band_eV": 5.99, "below_conduction_band_eV": 0.73}], "formation_energy_with_fermi_level_at_valence_band_top_eV": {"+1": -2.72, "0": 2.4, "-1": 7.17, "-2": 12.88, "-3": 18.87}, "formation_energy_with_fermi_level_in_mid_gap_eV": 0.65, "growth_for_these_energies": {"favours_the_defect": "most", "chemical_potentials_from_elements_at_0_K_eV": {"Tb": -6.25, "Ca": -4.93}, "in_equilibrium_with": ["elemental C", "solid BaCO₃ from the Materials Project", "solid Tb₂(CO₃)₃ (structure by analogy)", "solid Tb₂O₂(CO₃) (structure by analogy)"]}, "unpaired_electrons_outside_4f_shells": {"+1": 0, "-1": 0, "-2": 1, "-3": 0}, "capture_of_a_carrier": {"charge_before": -1, "captures": "hole", "zero_phonon_line_eV": 4.77, "relaxation_energy_eV": 1.83, "mean_phonon_energy_meV": 95, "huang_rhys_factor": null, "classical_barrier_to_nonradiative_capture_eV": 1.18, "emission_peak_if_radiative_eV": 2.94, "emission_width_at_300_K_eV": 1.01}}, "structure": {"cell": {"a": 6.541, "b": 5.249, "c": 8.094, "beta": 106.21}, "sites": [["Ba", "2e", 0.2102, 0.25, 0.3518], ["Ca", "2e", 0.3038, 0.25, 0.8767], ["C", "2e", 0.7478, 0.25, 0.399], ["C", "2e", 0.7531, 0.25, 0.8854], ["O", "2e", 0.64, 0.25, 0.5085], ["O", "2e", 0.9374, 0.25, 0.8638], ["O", "4f", 0.1923, 0.5382, 0.6538], ["O", "4f", 0.3475, 0.5394, 0.1064]], "relaxed_in": "r²SCAN", "starting_structure": "a measured one from the Crystallography Open Database"}, "ground_state": {"method": "r²SCAN", "program": "our DFT code", "energy_above_hull_meV_per_atom": 0, "magnetic_order": "none"}, "notes_on_the_results": {"notes": ["Aligned by the mean electrostatic potential, HSE06's valence-band top lies 0.87 eV below r²SCAN's, and its conduction-band bottom 0.47 eV above r²SCAN's, whose gap is 5.38 eV with the supercell's settings. Unless it is said below, a deep level stays put while those edges move, so its depth changes by that edge's shift.", "The level (+1/−1) takes more than one electron at once (negative U), and there the charge 0 lies 0.17 eV higher.", "At a charge of +1, it has 7 O at 2.25 to 2.44 Å, where Ca had 7 O at 2.31 to 2.50 Å. At a charge of −1, it has 7 O at 2.17 to 2.67 Å and 1 C at 2.51 Å, where Ca had 7 O at 2.31 to 2.50 Å, and lies 0.4 Å off the site. At a charge of −2, with one unpaired electron and 54% of the atoms' spin on one C, it has 6 O at 2.19 to 2.54 Å and 1 C at 2.52 Å, where Ca had 7 O at 2.31 to 2.50 Å (of which 1 O is now 2.74 Å away), and lies 0.4 Å off the site. At a charge of −3, it has 7 O at 2.21 to 2.52 Å and 1 C at 2.58 Å, where Ca had 7 O at 2.31 to 2.50 Å, and lies 0.3 Å off the site.", "At a charge of −1 the defect can capture a hole from the valence-band top, which frees 4.77 eV. The atoms then move, by 4.1 amu^½ Å in mass-weighted distance, and give 1.83 eV to phonons, so the emission peaks at 2.94 eV. Of that relaxation, 0.42 eV is the correction for the cell's size, mostly for the ions' polarisation beyond it. The motion and its forces are only those within the cell. By the forces that set off that motion, the phonons' mean energy is 95 meV, and so the Huang–Rhys factor is 19. That makes the band 0.98 eV wide at half its height in the cold, and 1.01 eV at 300 K. The two states' parabolas cross 1.2 eV up, which is the classical barrier to capture without light. Any error in HSE06's gap passes into these energies. This capture is at the level (0/−1), 4.77 eV above the valence-band top and 1.95 eV below the conduction-band bottom. That isn't among the levels above, since the state at a charge of 0 misses being stable by 0.17 eV where it comes nearest. In that state, with one unpaired electron and 47% of the atoms' spin on one C, it has 7 O at 2.22 to 2.49 Å, where Ca had 7 O at 2.31 to 2.50 Å. Stiff modes rule the phonons' mean energy, and far softer ones the atoms' motion, so that Huang–Rhys factor can't be trusted. This isn't the light of a transition within Tb's own d or f shells, which wasn't calculated. The hole is taken from its band's edge, though by this method it first traps itself in this crystal, by 0.83 eV, which would lower the zero-phonon line by as much. In our tests in GaN, this method's emission peaks were 0.15 to 0.9 eV too low.", "O₂ is taken as no richer than at 1000 K and 1 bar, and all else is at 0 K. With the Fermi level less than 2.72 eV above the valence-band top, or less than 0.43 eV below the conduction-band bottom, its energy is below zero, so it would form until it had pushed the Fermi level back.", "The size correction reaches 1.7 eV, so the energy at a charge of −3 is less sure. By this method, the last electron at a charge of −2 and −3 is bound hardly more deeply, if at all, than one that traps itself in the perfect crystal, which gains 1.86 eV with its self-interaction avoided. So it may belong or pass to the host, and those charges may not be stable. This Tb has its usual valence at a charge of +1, so at −1, −2 and −3 the last electrons may be trapped on the host's atoms beside it. Only the nearest neighbours are listed, so longer bonds may be left out. HSE06 often makes so wide a gap too narrow, by a few tenths of an eV or, in the widest, by over 2 eV, so levels may lie further from one edge or both than is given, and one just inside the true gap may be missed. The edges' error also passes into the formation energies of charged states, and of those with a shallow or localised carrier."]}, "run_times": {"this_property": ["Our DFT code, r²SCAN single point (20 atoms, 36 k-points): 9 s on 4 vCPUs (AMD EPYC).", "Our DFT code, HSE06 single point with band energies (20 atoms, 24 k-points, bands at 2 k-points): 53 s on 16 vCPUs (AMD EPYC).", "Our DFT code, r²SCAN single point with band energies (20 atoms, 72 k-points, bands at 4 k-points): 15 s on 4 vCPUs (AMD EPYC).", "Our DFT code, r²SCAN DFPT Γ-point phonons, permittivity and Born charges with their ground state (20 atoms, 36 k-points, further k-points of its own for the field's response): 36 s on 16 vCPUs (AMD EPYC).", "pydefect, finite-size charge corrections, 19 runs: 2 s each on 4 vCPUs, summing to 38 s.", "Its runs, timed or not, include those on the perfect crystal, and any on an element, but not those behind its hull of competing phases."]}}